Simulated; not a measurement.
{"formula": "Sb2TeSe5", "space_group": "Cmcm", "property": "orbital make-up of the electronic states", "method": {"name": "r²SCAN+rVV10, with Löwdin's projections of the states", "program": "our DFT code", "known_error": "In our tests on 61 crystals, our DFT code and VASP agreed within 0.05 eV on a centre and 1 point on a share nine times in ten, but another choice of orbitals often changes a share by 10 to 60% of itself, and typically moves a centre by 0.1 eV, or by 0.3 for an early metal's d and 0.7 for a metal's p."}, "notes": ["Our DFT code projects the states on free atoms' orbitals, made orthogonal by Löwdin's method, and our own script averages over energy, so counts and shares are approximate.", "A shell's centre is the mean energy of the middle 80% of its filled states, over all its element's atoms, and its marks are the means around their 10% and 90% points. Its count includes its share of the bonds, so a formally empty shell has one too.", "Energies are from the Fermi level, and states are counted down to −17 eV. A shell may have gaps between its marks, so its centre is a mean and needn't be a level. Weight in a distant band can pull a mark far out, and the centre too.", "Densities of states are of both spins, and are converged to about 5%, except beside narrow peaks and in dips. Those at the Fermi level are averaged over about 0.1 eV, so beside a steep edge they take in its tail.", "The rest of the states lies in shells that aren't named, such as most elements' outer s, or in no orbital, as between the atoms.", "These states are calculated without spin–orbit coupling, which would split Sb 5p, Se 4p and Te 5p."], "structure": {"cell": {"a": 5.685, "b": 13.475, "c": 13.246}, "sites": [["Sb", "8f", 0, 0.1732, 0.0562], ["Te", "4c", 0, 0.8169, 0.25], ["Se", "4c", 0, 0.2824, 0.25], ["Se", "8f", 0, 0.0515, 0.6132], ["Se", "8f", 0, 0.3344, 0.5568]], "relaxed_in": "r²SCAN+rVV10", "starting_structure": "a calculated one from the Alexandria database"}, "values": {"filled_shells": {"Sb 5s": {"electrons_per_atom": 1.9, "centre_eV": -8.65, "lower_mark_eV": -13.1, "upper_mark_eV": -1.6}, "Sb 5p": {"electrons_per_atom": 2.5, "centre_eV": null, "lower_mark_eV": null, "upper_mark_eV": -1.7}, "Te 5s": {"electrons_per_atom": 1.9, "centre_eV": -12.01, "lower_mark_eV": -14.9, "upper_mark_eV": -5.3}, "Te 5p": {"electrons_per_atom": 3.3, "centre_eV": null, "lower_mark_eV": null, "upper_mark_eV": -2.1}, "Se 4p": {"electrons_per_atom": 4.4, "centre_eV": -2.49, "lower_mark_eV": -6.0, "upper_mark_eV": -0.8}}, "states_at_the_fermi_level_per_eV_per_atom": 0.16, "mean_states_per_eV_per_atom_in_ranges_from_the_fermi_level": {"−1.5 to 0 eV": 0.76, "−0.3 to 0 eV": 0.32, "0 to 0.3 eV": 0.11, "0 to 1.5 eV": 0.26}, "shares_at_the_fermi_level_percent": {"Se 4p": 61, "Te 5p": 15, "Sb 5p": 9, "Sb 5s": 9, "Te 5s": 1, "the rest": 5}, "states_at_the_fermi_level_per_eV_per_atom_of_its_element": {"Sb 5s": 0.057, "Sb 5p": 0.058, "Te 5s": 0.012, "Te 5p": 0.2, "Se 4p": 0.16}}, "ground_state": {"method": "r²SCAN+rVV10", "program": "our DFT code", "energy_above_hull_meV_per_atom": 125, "magnetic_order": "none"}, "notes_on_the_results": {"notes": ["Part of Sb 5p lies far down, among the s bands, which pull its lower mark down to −11.7 eV, and can pull its centre too, which comes out at −4.39 eV, so neither is given as a value.", "Part of Te 5p lies far down, among the s bands, which pull its lower mark down to −10.2 eV, and can pull its centre too, which comes out at −4.63 eV, so neither is given as a value.", "Within 1.5 eV of the Fermi level the density of states, per eV and atom and averaged over about 0.1 eV, is highest (1.47) at −0.95 eV. It stays above half of that from −1.83 to −0.78 eV, which reaches beyond those 1.5 eV. Within 1.5 eV of the Fermi level it is lowest (0.084) at +0.40 eV."]}, "run_times": {"this_property": ["Our DFT code, r²SCAN+rVV10 single point with density of states (16 atoms, 147 k-points, 845-point k-mesh for the density of states): 71 s on 16 vCPUs (AMD EPYC)."]}}